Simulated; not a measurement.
{"formula": "NaPrTe2", "space_group": "Fd-3m", "property": "electric field gradients and quadrupole couplings", "method": {"name": "r²SCAN+rVV10", "program": "our DFT code", "known_error": "In our tests on 74 crystals, 83 quadrupole couplings of various elements lay typically 10% from the measured ones, and within 25% four times in five, though small ones can be far off."}, "notes": ["The gradients are for atoms at rest. Vzz is the tensor's principal value of largest size. A coupling is the size of eQVzz/h, for the isotope's tabulated quadrupole moment Q (Stone, IAEA, INDC(NDS)-0833, 2021).", "Spin–orbit coupling is left out, which can move the gradients at and beside Te. In our tests it moved some heavy elements' by next to nothing, and Bi's in Bi₂Se₃ by over half.", "Any hyperfine field from the 4f moments of Pr is left out.", "The remaining notes are on the crystal's structure and ground state.", "Pr is calculated as trivalent, with its 4f electrons held in the core, so their moment and levels are left out. Its PAW file is pslibrary's, regenerated with an added f projector that was set by agreement with VASP.", "The gap in r²SCAN+rVV10 is typically 20 to 30% too narrow, by our tests.", "With spin–orbit coupling a gap in r²SCAN+rVV10 is usually too narrow, so it needn't be nearer the real one than the gap without.", "The ground state's values with spin–orbit coupling are our DFT code's without it, plus the changes that VASP finds in r²SCAN, since our DFT code can't add it with our PAW files that hold 4f electrons in the core."], "caution": "The crystal's structure or ground state is in some doubt; see the notes after the results.", "values": {"sites": {"Na": {"Vzz_1e21_V_per_m2": -0.019, "asymmetry": 0.0, "Vzz_axis": "along ⟨111⟩", "isotope": "23Na", "quadrupole_coupling_size_MHz": 0.047, "highest_NQR_line_MHz": 0.023}, "Pr": {"Vzz_1e21_V_per_m2": null}, "Te": {"Vzz_1e21_V_per_m2": -0.94, "asymmetry": 0.0}}}, "structure": {"origin_choice": 2, "cell": {"a": 12.869}, "sites": [["Na", "16c", 0, 0, 0], ["Pr", "16d", 0.5, 0.5, 0.5], ["Te", "32e", 0.2516, 0.2516, 0.2516]], "relaxed_in": "r²SCAN+rVV10", "starting_structure": "a measured one from the Crystallography Open Database"}, "ground_state": {"method": "r²SCAN+rVV10", "program": "our DFT code", "energy_above_hull_meV_per_atom": 0, "magnetic_order_without_4f_moments": "none"}, "notes_on_the_results": {"notes": ["In 10²¹ V/m², Vzz comes out as −0.21 (asymmetry 0.00) at Pr. That isn't given as a value, since the 4f electrons are frozen as a round shell, which leaves out their own gradient.", "Among the atoms of Na, Vzz lies along 4 different directions.", "The remaining notes are on the crystal's structure and ground state.", "An estimate puts this formula's other structure higher. It rests on a stored DFT result in VASP's r²SCAN, shifted by a fit to the scale of our DFT code's r²SCAN+rVV10. Only the shift depends on a structure that a learned potential relaxed.", "The ground state's band edges weren't searched for again with spin–orbit coupling, so its gap with that may be too wide."]}, "run_times": {"this_property": ["Our DFT code, r²SCAN+rVV10 single point with electric field gradients (16 atoms, 4×4×4 k-mesh): 23 s on 4 vCPUs (AMD EPYC)."]}}